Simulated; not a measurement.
{"formula": "CoPt6Ga", "space_group": "P4/mmm", "property": "Bader charges", "method": {"name": "r²SCAN, with Bader's analysis of the density", "program": "our DFT code", "known_error": "In our tests on over 100 crystals, our DFT code's and VASP's mean charges of an element differed by 0.01 e in the median, and by about 0.3 e at most, in perchlorates, where our DFT code's match a calculation with all the electrons."}, "notes": ["Sites are numbered by element in the order of the structure's list, and are given only where an element's atoms differ by 0.05 e or more.", "A Bader charge is not an oxidation state: in a salt it's usually smaller, and in an alloy it also counts how the atoms share the space.", "Our own script averages the atoms' charges, and gives any maximum of the density on a bond between two like atoms of a non-metal or metalloid to those atoms.", "Electrons between the atoms, as in an electride, count as an atom's unless the density has a maximum there.", "The values leave out spin–orbit coupling.", "The remaining notes are on the crystal's structure and ground state.", "r²SCAN puts the magnetic metals Cr, Fe and Co too low in energy beside many of their compounds, so one that has been made can seem unstable, most of all where that element is among its competing phases.", "r²SCAN can give a metal moments that are too large, or that the real one lacks, and can choose the wrong order."], "structure": {"cell": {"a": 3.886, "c": 7.807}, "sites": [["Co", "1a", 0, 0, 0], ["Pt", "1c", 0.5, 0.5, 0], ["Pt", "1d", 0.5, 0.5, 0.5], ["Pt", "4i", 0, 0.5, 0.2468], ["Ga", "1b", 0, 0, 0.5]], "relaxed_in": "r²SCAN", "starting_structure": "a calculated one from the Alexandria database"}, "values": {"mean_charges_e": {"Co": 0.82, "Pt": -0.3, "Ga": 0.99}, "charges_of_unlike_sites_e": {"Pt1": -0.23, "Pt2": -0.36, "Pt3": -0.3}, "mean_basin_volumes_Å3": {"Co": 9.7, "Pt": 16.3, "Ga": 10.3}}, "ground_state": {"method": "r²SCAN", "program": "our DFT code", "energy_above_hull_meV_per_atom": 23, "magnetic_order": "antiferromagnetic"}, "run_times": {"this_property": ["Our DFT code, r²SCAN single point with Bader charges (16 atoms, 400 k-points, spin-polarised): 49 s on 16 vCPUs (AMD EPYC)."]}}